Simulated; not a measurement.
{"formula": "Ca3WO6", "space_group": "R-3", "property": "point defect", "of": {"defect": "O vacancy", "site": ["O", "18f", 0.0275, 0.1852, 0.4039]}, "method": {"name": "HSE06 supercell at one k-point, with the atoms held where r²SCAN left them after a search in PBEsol, and corrected for its size", "program": "VASP 6.6.1, with our DFT code for the band gap and the permittivities, and pydefect 0.10.1 for the correction", "known_error": "Seven anion vacancies' levels were 0.5 eV from measured ones on average."}, "notes": ["In such a compound of W, HSE06's gap may be too wide as well as too narrow, and the levels' depths err with it.", "The remaining notes are on the crystal's structure and ground state.", "In a wide-gap oxide of Ti, V, Nb, Ta, Mo or W, the gap in r²SCAN is typically 0 to 15% below the measured edge of absorption, by our tests."], "caution": "Some of these results are doubtful; see the notes after them.", "values": {"host_band_gap_eV": 4.88, "stable_charges": [2, 1, 0], "further_charges_may_be_stable": true, "transition_levels": [{"charges": "+2/+1", "above_valence_band_eV": 3.5, "below_conduction_band_eV": 1.37}, {"charges": "+1/0", "above_valence_band_eV": 4.16, "below_conduction_band_eV": 0.72}]}, "structure": {"cell": {"a": 9.358, "c": 10.968}, "sites": [["Ca", "18f", 0.0415, 0.2697, 0.2057], ["W", "3a", 0, 0, 0], ["W", "3b", 0, 0, 0.5], ["O", "18f", 0.0261, 0.1773, 0.896], ["O", "18f", 0.0275, 0.1852, 0.4039]], "relaxed_in": "r²SCAN", "starting_structure": "a calculated one from the Alexandria database"}, "ground_state": {"method": "r²SCAN", "program": "our DFT code", "energy_above_hull_meV_per_atom": 0, "magnetic_order": "none"}, "notes_on_the_results": {"notes": ["Charges from +2 to 0 were calculated, in a supercell of 80 atoms whose images lie 11.0 Å apart. There, at one mean-value k-point, away from Γ, VASP relaxed seven defect structures with PBEsol, and then, with r²SCAN, the best at each charge that the defect held. A relaxation stops, often at its first step in the second functional, once it is predicted to gain under 4 meV more in the first or 8 meV in the second, and that gain is counted. One that runs out of steps may have up to 50 meV left. The size correction (after Kumagai and Oba) uses a static permittivity of 12.3 to 14.2 by axis. Of two sites it is on the one that is lowest at a charge of +2, by 0.56 eV in PBEsol. Its other charges were started only there, and on another site its levels may differ.", "VASP then ran HSE06 on three of the defect's structures and on the perfect cell, with the atoms held. Those are the states that were stable in r²SCAN or might become so, and the hybrid hasn't tested any other charge. The valence-band top is the perfect cell's highest level, moved by r²SCAN's step from its k-point to the true top, and the gap of 4.9 eV is HSE06's by our DFT code. These values leave out spin–orbit coupling, which narrows the ground state's gap by 0.07 eV.", "As the Fermi level rises through the gap, the defect's charge goes from +2 to +1, then 0. (+2/+1) lies 3.50 eV above the valence-band top and 1.37 eV below the conduction-band bottom. (+1/0) lies 4.16 eV above the valence-band top and 0.72 eV below the conduction-band bottom. No negative state was found to be stable in the gap.", "Counting from the valence-band top, the study from r²SCAN's energies, in the same gap, has (+2/+1) at 3.36 eV; (+1/0) at 4.11 eV.", "At a charge of +2, its nearest W (at first 1.93 Å away) moves about 0.3 Å outwards, and its 2 nearest Ca (at first 2.29 to 2.35 Å away) move about 0.25 Å outwards. At a charge of +1, with one unpaired electron and 59% of the atoms' spin on one W, its nearest W (at first 1.93 Å away) moves about 0.2 Å outwards, and its 2 nearest Ca (at first 2.29 to 2.35 Å away) move about 0.1 Å outwards. At a charge of 0, its nearest W (at first 1.93 Å away) moves about 0.15 Å outwards, and its 2 nearest Ca (at first 2.29 to 2.35 Å away) move about 0.05 Å outwards.", "At a charge of +1, HSE06 leaves a force of 0.7 eV/Å, net of any in the perfect cell, on an atom, so that state might gain up to some tenths of an eV by relaxing.", "No run was made at a negative charge, since the search stops where PBEsol shows no level of the defect's own for more electrons, so such a state isn't ruled out."]}, "run_times": {"this_property": ["Our DFT code, r²SCAN single point (20 atoms, 54 k-points): 12 s on 4 vCPUs (AMD EPYC).", "Our DFT code, HSE06 single point with band energies (20 atoms, 3×3×3 k-mesh, bands at 2 k-points): 48 s on 16 vCPUs (AMD EPYC).", "Our DFT code, r²SCAN single point with band energies (20 atoms, 81 k-points, bands at 4 k-points): 12 s on 4 vCPUs (AMD EPYC).", "Our DFT code, r²SCAN DFPT Γ-point phonons, permittivity and Born charges with their ground state (20 atoms, 54 k-points, further k-points of its own for the field's response): 42 s on 16 vCPUs (AMD EPYC).", "pydefect, finite-size charge corrections, 9 runs: 2 to 3 s each on 4 vCPUs, summing to 19 s.", "Its runs, timed or not, include those on the perfect crystal, and the semilocal search for the defect's structures."]}}